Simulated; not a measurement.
{"formula": "Cd3SiO5", "space_group": "P4/nmm", "property": "Seebeck coefficient against doping and temperature", "of": {"carriers": "electrons"}, "method": {"name": "Boltzmann equation at a constant relaxation time, on HSE06's bands with spin–orbit coupling, as our own script fitted them to its levels and r²SCAN's", "program": "The DFT code and BoltzTraP2 26.3.1", "known_error": "In our only tests with gaps over 1 eV in r²SCAN, on three oxides and TiCoSb, whose gaps reach 2.2 eV, it fell short of all 14 measured coefficients, typically by a third."}, "notes": ["BoltzTraP2 interpolated the bands from 111 k-points that symmetry leaves distinct, and misses further points near the edges by about 2 meV.", "Each mass is that of one parabolic band with as many electrons and the same conductivity or Seebeck coefficient.", "The values without an axis are for grains of all orientations side by side.", "While one sign of carrier conducts, the coefficient depends on how the relaxation time changes with energy, and not on its length. The second set of values has scattering in proportion to the density of states, which in doped crystals missed measurements by more, nearly always falling short, and sometimes had the wrong sign.", "The highest power factor is sought among the dopings of 10¹⁷ to 10²¹ per cm³ that give the coefficient the carriers' own sign, and leave the Fermi level within 0.5 eV of the gap.", "Doping only moves the Fermi level in the static crystal's bands, which is crude at 10²¹ per cm³. Phonon drag and polarons are left out, and whether the crystal can be so doped or so heated isn't calculated.", "The remaining notes are on the crystal's structure and ground state.", "The gap of an oxide of Zn, Cd, In or tetravalent Sn in r²SCAN is often half the real one."], "caution": "Some of these results are doubtful; see the notes after them.", "values": {"net_doping_per_cm3": [1e+18, 1e+19, 1e+20, 1e+21], "seebeck_coefficient_microvolt_per_K": {"300 K": [-337, -155, -42, null], "600 K": [-427, -235, -82, null], "900 K": [-480, -286, -116, null]}, "seebeck_coefficient_with_scattering_by_density_of_states_microvolt_per_K": {"300 K": [-289, -117, -24, null], "600 K": [-378, -189, -51, null], "900 K": [-430, -237, -77, null]}, "seebeck_coefficient_by_axis_microvolt_per_K": {"a": {"300 K": [-338, -155, -42, null], "600 K": [-427, -235, -82, null], "900 K": [-481, -286, -116, null]}, "c": {"300 K": [-337, -155, -42, null], "600 K": [-427, -234, -81, null], "900 K": [-480, -285, -115, null]}}, "conductivity_over_relaxation_time_1e18_per_ohm_m_s": {"300 K": [0.094, 0.93, 8.6, null], "600 K": [0.091, 0.9, 8.5, null], "900 K": [0.088, 0.88, 8.3, null]}, "conductivity_over_relaxation_time_by_axis_1e18_per_ohm_m_s": {"a": {"300 K": [0.092, 0.91, 8.4, null], "600 K": [0.089, 0.89, 8.3, null], "900 K": [0.087, 0.86, 8.2, null]}, "c": {"300 K": [0.097, 0.96, 8.8, null], "600 K": [0.094, 0.93, 8.7, null], "900 K": [0.091, 0.9, 8.5, null]}}, "fermi_level_above_the_conduction_band_bottom_eV": {"300 K": [-0.03, 0.04, 0.25, null], "600 K": [-0.13, 0.01, 0.24, null], "900 K": [-0.24, -0.05, 0.23, null]}, "conductivity_mass_in_electron_masses": {"300 K": [0.3, 0.3, 0.33, null], "600 K": [0.31, 0.31, 0.33, null], "900 K": [0.32, 0.32, 0.34, null]}, "seebeck_mass_in_electron_masses": {"300 K": [0.3, 0.3, 0.3, null], "600 K": [0.3, 0.3, 0.31, null], "900 K": [0.3, 0.3, 0.31, null]}, "highest_power_factor_over_relaxation_time_1e10_W_per_m_K2_s": {"300 K": 2.3, "600 K": 6.2, "900 K": 11}, "doping_at_that_power_factor_per_cm3": {"300 K": 1e+19, "600 K": 4e+19, "900 K": 7e+19}, "seebeck_coefficient_at_that_power_factor_microvolt_per_K": {"300 K": -132, "600 K": -133, "900 K": -135}, "gap_of_these_bands_eV": 2.51}, "structure": {"origin_choice": 2, "cell": {"a": 6.827, "c": 4.997}, "sites": [["Cd", "2c", 0.25, 0.25, 0.4647], ["Cd", "4d", 0, 0, 0], ["Si", "2b", 0.75, 0.25, 0.5], ["O", "2c", 0.25, 0.25, 0.8938], ["O", "8i", 0.25, 0.5607, 0.3008]], "relaxed_in": "r²SCAN", "starting_structure": "a calculated one from the Materials Project"}, "ground_state": {"method": "r²SCAN", "program": "dft", "energy_above_hull_meV_per_atom": 1, "magnetic_order": "none"}, "notes_on_the_results": {"notes": ["The bands are r²SCAN's, corrected by a fit to HSE06's own levels at 37 k-points. Near the edges the fit misses a point that is left out of it by about 8 meV, on average.", "The bands have a gap of 2.51 eV, against a gap of 1.55 eV in r²SCAN with spin–orbit coupling.", "Within 0.3 eV of their bottom, the conduction bands have minima at Γ (one valley).", "A null Seebeck coefficient at one doping is where the Fermi level would lie over 0.5 eV beyond the gap, which wasn't calculated."]}, "run_times": {"this_property": ["r²SCAN+SOC single point with band energies, 6 runs (18 atoms, 48 k-points): from 10 s (bands at 7 k-points) to 29 s (bands at 27 k-points) on 16 vCPUs (AMD EPYC), summing to 1.9 min.", "Gaussian-process model of a hybrid's correction to the bands, 3 runs: 1 s each on 4 vCPUs (AMD EPYC), summing to 3 s.", "HSE06+SOC single point with band energies, 3 runs (18 atoms, 16 k-points, light settings): from 94 s to 1.8 min (both of those: bands at 9 k-points) on 16 vCPUs (AMD EPYC), summing to 4.9 min.", "BoltzTraP2, band interpolation and Boltzmann transport (18 atoms, 11 bands, 111 irreducible k-points): 3 s on 4 vCPUs (AMD EPYC).", "BoltzTraP2, band interpolation and search for valleys (18 atoms, 11 bands, 111 irreducible k-points): 2 s on 4 vCPUs (AMD EPYC).", "Together these used 1.8 vCPU-hours."]}}